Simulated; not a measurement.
{"formula": "NbAgZn6", "space_group": "P4/mmm", "property": "Bader charges", "method": {"name": "r²SCAN, with Bader's analysis of the density", "program": "our DFT code", "known_error": "In our tests on over 100 crystals, our DFT code's and VASP's mean charges of an element differed by 0.01 e in the median, and by about 0.3 e at most, in perchlorates, where our DFT code's match a calculation with all the electrons."}, "notes": ["Sites are numbered by element in the order of the structure's list, and are given only where an element's atoms differ by 0.05 e or more.", "A Bader charge is not an oxidation state: in a salt it's usually smaller, and in an alloy it also counts how the atoms share the space.", "Our own script averages the atoms' charges, and gives any maximum of the density on a bond between two like atoms of a non-metal or metalloid to those atoms.", "Electrons between the atoms, as in an electride, count as an atom's unless the density has a maximum there."], "values": {"mean_charges_e": {"Nb": 0.74, "Ag": -0.35, "Zn": -0.06}, "charges_of_unlike_sites_e": {"Zn1": -0.12, "Zn2": 0.05, "Zn3": -0.08}, "mean_basin_volumes_Å3": {"Nb": 16.0, "Ag": 17.5, "Zn": 14.3}}, "structure": {"cell": {"a": 4.069, "c": 7.189}, "sites": [["Nb", "1a", 0, 0, 0], ["Ag", "1b", 0, 0, 0.5], ["Zn", "1c", 0.5, 0.5, 0], ["Zn", "1d", 0.5, 0.5, 0.5], ["Zn", "4i", 0, 0.5, 0.2526]], "relaxed_in": "r²SCAN", "starting_structure": "a calculated one from the Alexandria database"}, "ground_state": {"method": "r²SCAN", "program": "our DFT code", "energy_above_hull_meV_per_atom": 65, "magnetic_order": "none"}, "run_times": {"this_property": ["Our DFT code, r²SCAN single point with Bader charges (8 atoms, 720 k-points): 22 s on 4 vCPUs (AMD EPYC)."]}}